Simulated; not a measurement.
{"formula": "CsNaPaCl6", "space_group": "P-31c", "property": "electric field gradients and quadrupole couplings", "method": {"name": "r²SCAN+rVV10", "program": "dft", "known_error": "In our tests on 74 crystals, none a known magnet or with a U, 83 quadrupole couplings lay typically 10% from the measured ones, but small ones can be far off, and in four salts with nearly degenerate d orbitals Fe's Mössbauer splittings were mostly 1.6 to 3 times too large."}, "notes": ["The gradients are for atoms at rest. Vzz is the tensor's principal value of largest size. A coupling is the size of eQVzz/h, for the isotope's tabulated quadrupole moment Q (Stone, IAEA, INDC(NDS)-0833, 2021).", "Spin–orbit coupling is left out, which can move the gradients at and beside Pa. In our tests it moved some heavy elements' by next to nothing, and Bi's in Bi₂Se₃ by over half.", "The gradients are those of the magnetic state, whose order, uneven filling of the orbitals or slight distortion can give a site a gradient or an asymmetry that the structure's symmetry forbids. Where it makes a site's atoms differ, the largest is given. An NQR line leaves out the hyperfine field of that order, which would split it.", "The remaining notes are on the crystal's structure and ground state.", "Few compounds of Pa have been made, so a missing competing phase is likelier than usual.", "A partly filled 5f shell has several states in r²SCAN, and a calculation can end in one that is up to 0.1 eV per atom above the lowest, with another gap and another ranking of the magnetic orders.", "r²SCAN puts the filled 5f levels of protactinium too high and the empty ones too low, so the real gap may be much wider than r²SCAN's, as it was by 1.5 to 2 eV in our tests of three dioxides.", "With spin–orbit coupling a gap in r²SCAN+rVV10 is usually too narrow, so it needn't be nearer the real one than the gap without.", "r²SCAN+rVV10 can choose the wrong magnetic order, or give one to a crystal that really has none."], "caution": "The crystal's structure or ground state is in some doubt; see the notes after the results.", "structure": {"cell": {"a": 7.071, "c": 15.026}, "sites": [["Cs", "2b", 0, 0, 0], ["Na", "2c", "1/3", "2/3", 0.25], ["Pa", "2d", "2/3", "1/3", 0.25], ["Cl", "12i", 0.0129, 0.3764, 0.648]], "relaxed_in": "r²SCAN+rVV10", "starting_structure": "a calculated one from the Alexandria database"}, "values": {"sites": {"Cs": {"Vzz_1e21_V_per_m2": -3.42, "asymmetry": 0.0, "isotope": "133Cs", "quadrupole_coupling_size_MHz": 0.284, "highest_NQR_line_MHz": 0.061}, "Na": {"Vzz_1e21_V_per_m2": 0.055, "asymmetry": 0.0, "isotope": "23Na", "quadrupole_coupling_size_MHz": 0.139, "highest_NQR_line_MHz": 0.069}, "Pa": {"Vzz_1e21_V_per_m2": null}, "Cl": {"Vzz_1e21_V_per_m2": 2.95, "asymmetry": 0.44, "Vzz_axis": "towards a neighbouring Pa", "isotope": "35Cl", "quadrupole_coupling_size_MHz": 5.82, "highest_NQR_line_MHz": 3.0}}}, "ground_state": {"method": "r²SCAN+rVV10", "program": "dft", "energy_above_hull_meV_per_atom": 40, "magnetic_order": "ferromagnetic", "kind_of_order_is_decided_in_this_method": false}, "notes_on_the_results": {"notes": ["In 10²¹ V/m², Vzz comes out as −0.72 (asymmetry 0.00) at Pa. That isn't given as a value, since the f shell may be partly filled, and this calculation can't be relied on for which of its orbitals are filled.", "By Löwdin's projections, Cl's p orbital along the axis of Vzz holds 1.74 electrons, and the two across it 1.84 each on average. These counts move charge from anions to cations, so they compare only between sites with like neighbours, and to about 0.03 electron. In our tests an imbalance of under 0.2 electron followed the gradient poorly.", "The remaining notes are on the crystal's structure and ground state.", "The ground state's moments on protactinium are the spins alone, without the orbital moments that spin–orbit coupling brings. The real moments on protactinium, and their order, may be quite different, or they may vanish.", "The magnetic order is undecided, since the lowest states are too close to rank with confidence. The spins lie 7.1 Å or more apart and hardly couple, so they would be paramagnetic at all but the lowest temperatures."]}, "run_times": {"this_property": ["r²SCAN+rVV10 single point with electric field gradients (18 atoms, 75 k-points, spin-polarised): 27 s on 16 vCPUs (AMD EPYC).", "r²SCAN+rVV10 single point (18 atoms, 75 k-points, spin-polarised): 27 s on 16 vCPUs (AMD EPYC).", "Together these used 14 vCPU-minutes."]}}